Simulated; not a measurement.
{"formula": "BaHfF6", "space_group": "Cmme", "property": "point defect", "of": {"defect": "Ta on Hf's site"}, "method": {"name": "r²SCAN supercell at one k-point, searched from several starting structures in PBEsol, corrected for its size, and set against HSE06's band edges", "program": "VASP 6.6.1, with our DFT code for the band edges and the permittivity, and pydefect 0.10.1 for the correction"}, "notes": ["Charges from +1 to −3 were calculated, in a supercell of 96 atoms whose images lie 10.9 Å apart. There, at one mean-value k-point, away from Γ, VASP relaxed 22 defect structures with PBEsol, and then, with r²SCAN, the best at each charge that the defect held. A relaxation stops, often at its first step in the second functional, once it is predicted to gain under 4 meV more in the first or 8 meV in the second, and that gain is counted. One that runs out of steps may have up to 50 meV left. The size correction (after Kumagai and Oba) uses a static permittivity of 8.2 to 13.3 by axis.", "The band edges are HSE06's, by our DFT code, 9.5 eV apart. Aligned by the mean electrostatic potential, HSE06's valence-band top lies 1.04 eV below r²SCAN's, and its conduction-band bottom 0.51 eV above r²SCAN's, whose gap is 7.98 eV with the supercell's settings. These values leave out spin–orbit coupling, which narrows the ground state's gap by 0.13 eV. Unless it is said below, a deep level stays put while those edges move, so its depth changes by that edge's shift.", "Each charge's spin was chosen at a k-point that splits degenerate levels, and in PBEsol unless another came close there, so a higher one may be the true one. Only the nearest neighbours are listed, so longer bonds may be left out.", "Spin–orbit coupling is left out, though it is strong in the 5d shell of Ta, so any level or spin that involves that shell is less sure.", "The remaining notes are on the crystal's structure and ground state.", "The gap of a halide in r²SCAN is typically 25 to 35% too narrow, by our tests.", "With spin–orbit coupling a gap in r²SCAN is usually too narrow, so it needn't be nearer the real one than the gap without."], "caution": "Some of these results are doubtful; see the notes after them.", "values": {"stable_charges": null, "transition_levels": null}, "structure": {"cell": {"a": 7.578, "b": 11.487, "c": 5.459}, "sites": [["Ba", "4g", 0, 0.25, 0.4375], ["Hf", "4a", 0.25, 0, 0], ["F", "8m", 0, 0.0656, 0.1571], ["F", "16o", 0.1922, 0.1259, 0.7525]], "relaxed_in": "r²SCAN", "starting_structure": "a calculated one from the Materials Project"}, "ground_state": {"method": "r²SCAN", "program": "our DFT code", "energy_above_hull_meV_per_atom": 9, "magnetic_order": "none"}, "notes_on_the_results": {"notes": ["The defect's levels aren't settled, since at a charge of −2 and −3 a run didn't finish or didn't settle.", "The study goes on without counting those runs of the defect, so none of the numbers below is settled. As the Fermi level rises through the gap, the defect's charge goes from +1 to 0, then −1, then −2. (+1/0) lies 6.56 eV above the valence-band top and 2.97 eV below the conduction-band bottom. (0/−1) lies 7.94 eV above the valence-band top and 1.58 eV below the conduction-band bottom. (−1/−2) lies 8.37 eV above the valence-band top and 1.16 eV below the conduction-band bottom. A missing state could only deepen the donor level.", "At a charge of +1, it has 8 F at 1.94 to 2.12 Å, where Hf had 8 F at 2.03 to 2.21 Å. At a charge of 0, with one unpaired electron and 92% of the atoms' spin on one Ta, it has 8 F at 2.03 to 2.16 Å, where Hf had 8 F at 2.03 to 2.21 Å. At a charge of −1, with two unpaired electrons and 92% of the atoms' spin on one Ta, it has 7 F at 2.09 to 2.19 Å, where Hf had 8 F at 2.03 to 2.21 Å (of which 1 F is now 3.16 Å away), and one F atom has moved 1.1 Å away from the defect's site. At a charge of −2, with one unpaired electron and 85% of the atoms' spin on one Ta, it has 6 F at 2.05 to 2.16 Å, where Hf had 8 F at 2.03 to 2.21 Å (of which 2 F are now 2.60 to 3.51 Å away), and lies 0.5 Å off the site, and 3 F atoms have moved 1.1 to 1.3 Å off their sites.", "Formation energy, not settled: −0.26 eV with the Fermi level in mid-gap (−5.02 eV at the valence-band top and −1.20 eV at the conduction-band bottom), under the conditions of growth that favour the defect most, with chemical potentials, counted from the elements at 0 K, of 0.00 eV for Ta and −3.12 eV for Hf, in equilibrium with elemental Ta, solid Ba₂HfF₈ (structure by analogy), solid HfF₄ (structure by analogy) and solid BaTaF₇ from the Materials Project. Where the energy is below zero, the defect would form until it had moved the Fermi level.", "At a charge of 0 the defect can capture a hole from the valence-band top, which frees 6.56 eV. Its luminescence isn't settled, since its levels aren't, so these numbers are only for information. The atoms then move, by 3.4 amu^½ Å in mass-weighted distance, and give 1.56 eV to phonons, so the emission peaks at 5.00 eV. Of that relaxation, 0.56 eV is the correction for the cell's size, mostly for the ions' polarisation beyond it. The motion and its forces are only those within the cell. By the forces that set off that motion, the phonons' mean energy is 56 meV, and so the Huang–Rhys factor is 28. That makes the band 0.70 eV wide at half its height in the cold, and 0.78 eV at 300 K. The two states' parabolas cross 4.0 eV up, which is the classical barrier to capture without light. Any error in HSE06's gap passes into these energies.", "At a charge of −2 and −3 at least one starting structure didn't settle, or rearranged the whole cell, and is left out. Where Ta has a partly filled d or f shell, its levels are less sure, since r²SCAN misplaces such a shell.", "The remaining notes are on the crystal's structure and ground state.", "The crystal lies 9 meV per atom above another structure of this formula, one built by analogy with a form of BaZrF₆, in space group P2_1/c."], "on_the_method": {"known_error": "Twenty donors' levels were 0.15 eV from measured ones on average, but the seven deeper than 0.1 eV were 0.4 off and the worst 1.4; formation energies were 0.5 eV off for Schottky and Frenkel pairs, nearly all in halides, and a like calculation of neutral oxygen vacancies was 0.8 eV off."}}, "run_times": {"this_property": ["Our DFT code, r²SCAN single point (16 atoms, 48 k-points): 10 s on 4 vCPUs (AMD EPYC).", "Our DFT code, HSE06 single point with band energies (16 atoms, 36 k-points, bands at 4 k-points): 68 s on 16 vCPUs (AMD EPYC).", "Our DFT code, r²SCAN single point with band energies (16 atoms, 90 k-points, bands at 4 k-points): 14 s on 4 vCPUs (AMD EPYC).", "Our DFT code, r²SCAN DFPT Γ-point phonons, permittivity and Born charges with their ground state (16 atoms, 48 k-points, further k-points of its own for the field's response): 31 s on 16 vCPUs (AMD EPYC).", "pydefect, finite-size charge corrections, 22 runs: 2 to 3 s each on 4 vCPUs, summing to 49 s.", "Its runs, timed or not, include those on the perfect crystal, and any on an element, but not those behind its hull of competing phases."]}}